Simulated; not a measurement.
{"formula": "KLi2SbCl6", "space_group": "R-3", "property": "effective masses", "method": {"name": "r²SCAN+rVV10 without spin–orbit coupling or phonons, as the bare bands' conductivity masses, averaged over each edge's carriers at 300 K", "program": "The DFT code and BoltzTraP2 26.3.1", "known_error": "We have no test on bands as narrow as its holes', whose masses depend strongly on the functional, and whose real carriers often hop as small polarons, while in our tests the electrons' masses of 12 semiconductors were 8% off HSE06's."}, "notes": ["A carrier's mass is the harmonic mean over directions.", "The distance to the next band is the least at one k-point, among the states within 0.1 eV of the edge.", "Spin–orbit coupling on its heavy atoms can change the masses markedly.", "Coordinates of k are in the reciprocal axes of the conventional cell.", "The remaining notes are on the crystal's structure and ground state.", "The gap of a halide in r²SCAN+rVV10 is typically 25 to 35% too narrow, by our tests.", "With spin–orbit coupling a gap in r²SCAN+rVV10 is usually too narrow, so it needn't be nearer the real one than the gap without."], "structure": {"cell": {"a": 6.508, "c": 22.186}, "sites": [["K", "3a", 0, 0, 0], ["Li", "6c", 0, 0, 0.1718], ["Sb", "3b", 0, 0, 0.5], ["Cl", "18f", -0.0007, 0.3425, 0.565]], "relaxed_in": "r²SCAN+rVV10", "starting_structure": "a calculated one from the Alexandria database"}, "values": {"electron_mass_mₑ": 1.4, "electron_masses_by_direction_mₑ": {"in the ab plane": 0.96, "along c": 11}, "electron_density_of_states_mass_mₑ": 1.7, "effective_density_of_conduction_states_at_300_K_per_cm3": 5.7e+19, "conduction_bottom_at": "zone-boundary point k = (0, 0, 1.5)", "distance_to_the_next_conduction_band_eV": 0.48, "hole_mass_mₑ": 5.6, "hole_masses_by_direction_mₑ": {"in the ab plane": 4.0, "along c": 26}, "hole_density_of_states_mass_mₑ": 13, "effective_density_of_valence_states_at_300_K_per_cm3": 1.2e+21, "valence_top_at": "near k = (0.2, −0.03, 1.33)", "distance_to_the_next_valence_band_eV": 1.29}, "ground_state": {"method": "r²SCAN+rVV10", "program": "dft", "energy_above_hull_meV_per_atom": 41, "magnetic_order": "none"}, "run_times": {"this_property": ["r²SCAN+rVV10 single point with band energies, 2 runs (10 atoms, 36 k-points): 8 s (bands at 1 k-point) and 13 s (bands at 36 k-points) on 4 vCPUs (Intel Xeon).", "r²SCAN+rVV10 single point with band energies, 4 runs (10 atoms, 36 k-points): from 16 s (bands at 260 k-points) to 20 s (bands at 270 k-points) on 16 vCPUs (Intel Xeon), summing to 71 s.", "BoltzTraP2, band interpolation and Boltzmann transport (10 atoms, 4 bands, 530 irreducible k-points): 4 s on 4 vCPUs (AMD EPYC).", "Together these used 21 vCPU-minutes."]}}